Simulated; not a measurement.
{"formula": "Ta7Nb9", "space_group": "Pm-3m", "property": "electric field gradients and quadrupole couplings", "method": {"name": "r²SCAN", "program": "dft", "known_error": "In our tests on 74 crystals, 83 quadrupole couplings of various elements lay typically 10% from the measured ones, and within 25% four times in five, though small ones can be far off."}, "notes": ["The gradients are for atoms at rest. Vzz is the tensor's principal value of largest size. A coupling is the size of eQVzz/h, for the isotope's tabulated quadrupole moment Q (Stone, IAEA, INDC(NDS)-0833, 2021). A site's number counts its element's sites in the structure's order.", "Spin–orbit coupling is left out, which can move the gradients at and beside Ta. In our tests it moved some heavy elements' by next to nothing, and Bi's in Bi₂Se₃ by over half."], "caution": "Some of these results are doubtful; see the notes after them.", "values": {"sites": {"Ta1": {"Vzz_1e21_V_per_m2": 0.0}, "Ta2": {"Vzz_1e21_V_per_m2": 1.84, "asymmetry": 0.0, "isotope": "181Ta", "quadrupole_coupling_size_MHz": 141, "highest_NQR_line_MHz": 30.1}, "Ta3": {"Vzz_1e21_V_per_m2": null}, "Nb1": {"Vzz_1e21_V_per_m2": 0.0}, "Nb2": {"Vzz_1e21_V_per_m2": 0.59, "asymmetry": 0.0, "Vzz_axis": "along ⟨111⟩ (along its bonds to Nb and Ta)", "isotope": "93Nb", "quadrupole_coupling_size_MHz": 4.54, "highest_NQR_line_MHz": 0.756}}}, "structure": {"cell": {"a": 6.611}, "sites": [["Ta", "1a", 0, 0, 0], ["Ta", "3c", 0, 0.5, 0.5], ["Ta", "3d", 0.5, 0, 0], ["Nb", "1b", 0.5, 0.5, 0.5], ["Nb", "8g", 0.2503, 0.2503, 0.2503]], "relaxed_in": "r²SCAN", "starting_structure": "a guess, made by putting other elements into another crystal's structure, and relaxing or resizing it with learned potentials"}, "ground_state": {"method": "r²SCAN", "program": "dft", "energy_above_hull_meV_per_atom": 11, "magnetic_order": "none"}, "notes_on_the_results": {"notes": ["In 10²¹ V/m², Vzz comes out as −0.74 (asymmetry 0.00) at Ta3. That isn't given as a value, since it changes much with the k-points.", "At Nb2, a coarser mesh of k-points changes the gradient by 16%.", "By Löwdin's projections, Nb2's d orbitals hold 4.40 electrons, and dxy + dx²−y² − (dxz + dyz)/2 − dz² is +0.02, with z along the axis of Vzz. These counts move charge from anions to cations, so they compare only between sites with like neighbours, and to about 0.03 electron. A positive imbalance makes Vzz more positive, but uneven p orbitals, which aren't counted, often outweigh it.", "At Ta2, a coarser mesh of k-points may change the gradient by up to a quarter, or by 0.04 × 10²¹ V/m² where it is small."]}, "run_times": {"this_property": ["r²SCAN single point with electric field gradients, 2 runs (16 atoms): 17 s (500 k-points) and 28 s (686 k-points) on 4 vCPUs (AMD EPYC).", "r²SCAN single point (16 atoms, 500 k-points): 27 s on 4 vCPUs (AMD EPYC).", "Together these used 4.8 vCPU-minutes."]}}